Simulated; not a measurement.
{"formula": "Zn2ScAsO6", "space_group": "C2/c", "property": "dielectric response", "method": {"name": "r²SCAN perturbation theory, at 0 K", "program": "dft", "known_error": "In our tests against measurements, in r²SCAN, electronic permittivities under 5, in transition metals' compounds, were typically 10% off (4 crystals), and static ones under 20 were 4% off (85, mostly measured at room temperature)."}, "notes": ["The indices and the reflectance, at normal incidence, hold well below the gap and above the vibrations, and the polarisability is by Clausius and Mossotti's relation. A single permittivity is a mean over directions, and the single index and the reflectance follow from the mean electronic permittivity. The principal indices are listed lowest first, and the birefringence is their spread.", "Tensors have x along a and y in the plane of a and b, and a Born tensor is that of the atom at its site's listed position, with a row for each direction of the field. An element's sites are numbered in the structure's order.", "The listed frequencies are harmonic, at Γ and transverse, with each degenerate set given once. Stability away from Γ wasn't calculated.", "The remaining notes are on the crystal's structure and ground state.", "The gap in r²SCAN is typically 20 to 30% too narrow, by our tests."], "structure": {"cell": {"a": 9.405, "b": 8.926, "c": 5.298, "beta": 97.2}, "sites": [["Zn", "8f", 0.1794, 0.0943, 0.295], ["Sc", "4e", 0, 0.4072, 0.25], ["As", "4e", 0, 0.7702, 0.25], ["O", "8f", 0.1019, 0.2495, 0.0615], ["O", "8f", 0.1092, 0.3991, 0.6298], ["O", "8f", 0.1235, 0.0995, 0.6406]], "relaxed_in": "r²SCAN", "starting_structure": "a calculated one from the Alexandria database"}, "values": {"static_permittivity": 14.7, "electronic_permittivity": 4.07, "ionic_permittivity": 10.7, "refractive_index": 2.02, "principal_refractive_indices": [1.936, 2.053, 2.059], "birefringence": 0.123, "reflectance_below_the_gap": 0.114, "electronic_polarisability_Å3_per_formula_unit": 13.3, "static_permittivity_tensor": [[18.4, 0, 0.6], [0, 12.7, 0], [0.6, 0, 13.1]], "electronic_permittivity_tensor": [[3.76, 0, -0.08], [0, 4.21, 0], [-0.08, 0, 4.23]], "born_charges_e": [{"site": "Zn", "mean": 2.24, "tensor": [[2.36, 0.02, 0.11], [0.05, 2.17, 0.04], [0.04, -0.06, 2.18]]}, {"site": "Sc", "mean": 3.73, "tensor": [[2.67, 0, -0.19], [0, 4.23, 0], [-0.42, 0, 4.29]]}, {"site": "As", "mean": 4.59, "tensor": [[3.96, 0, -0.59], [0, 4.9, 0], [-0.15, 0, 4.91]]}, {"site": "O1", "mean": -2.09, "tensor": [[-1.56, 0.37, -0.18], [0.49, -2.09, -0.18], [-0.11, -0.29, -2.62]]}, {"site": "O2", "mean": -2.32, "tensor": [[-2.27, -0.15, 0.03], [-0.06, -2.44, 0.01], [0, 0.04, -2.26]]}, {"site": "O3", "mean": -1.99, "tensor": [[-1.85, 0.54, 0.43], [0.65, -2.21, -0.06], [0.36, -0.02, -1.91]]}], "infrared_active_frequencies_cm-1": [85, 139, 152, 170, 189, 222, 237, 266, 275, 309, 319, 338, 347, 389, 407, 428, 463, 496, 520, 553, 562, 583, 614, 656, 664, 705, 729], "permittivity_that_each_adds": [2.84, 0.4, 0.01, 0.92, 0.0, 0.29, 0.42, 0.0, 0.0, 0.36, 0.01, 1.42, 0.63, 0.08, 0.39, 1.12, 0.15, 0.53, 0.79, 0.02, 0.02, 0.02, 0.08, 0.0, 0.09, 0.04, 0.02], "other_optical_frequencies_cm-1": [87, 118, 125, 147, 147, 165, 165, 175, 256, 258, 269, 306, 323, 327, 368, 389, 412, 420, 437, 463, 507, 509, 563, 570, 598, 604, 648, 675, 678, 723], "highest_polar_longitudinal_frequency_cm-1": 754}, "ground_state": {"method": "r²SCAN", "program": "dft", "energy_above_hull_meV_per_atom": 70, "magnetic_order": "none"}, "notes_on_the_results": {"notes": ["Of the 10.7 that the ions add to the mean permittivity, 2.84 comes from the vibration at 85 cm⁻¹ (kinetic energy 33% O, 27% Zn, 25% Sc and 15% As), 1.42 from that at 338 cm⁻¹ (60% O, 28% Sc and 12% Zn) and 1.12 from that at 428 cm⁻¹ (67% O and 32% Sc). The polar vibrations' mean frequency, weighted by what each adds and taken over inverse squares, is 147 cm⁻¹.", "The lowest optical vibration's kinetic energy is 33% O, 27% Zn, 25% Sc and 15% As, and the highest one's 95% O.", "The structure's symmetry forbids piezoelectricity."]}, "run_times": {"this_property": ["r²SCAN DFPT Γ-point phonons, permittivity and Born charges with their ground state (20 atoms, 75 k-points, further k-points of its own for the field's response): 32 s on 16 vCPUs (AMD EPYC)."]}}